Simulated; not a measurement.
{"what": "The passage of one Mo atom through monolayer 1T-TiS₂ with two S vacancies, one in each face and as close as they can be.", "series": ["Metals through monolayer 1T-TiS₂ with two S vacancies, one in each face and as close as they can be (the metal changes)", "Mo through openings in monolayer 1T-TiS₂ (the opening changes)", "Mo through sheets with two chalcogen vacancies, one in each face and as close as they can be (the sheet changes)"], "method": "Plane-wave PAW DFT in our DFT code, with a smooth cutoff about 450 eV, Gaussian smearing of 0.05 eV, a dipole correction and a search for lower electronic states at each minimum and top. Structures, and every value that names no other method, are from r²SCAN+rVV10 on a shifted 2×2 k-mesh, at its own lattice constant. The values of HSE06+rVV10, rev-vdW-DF2, RPBE are single points at those structures, and not their own minima or saddles. HSE06's rVV10 has our DFT code's own fitted damping. RPBE has no dispersion. Each value under energies includes the change that r²SCAN+rVV10 gave on a shifted 4×4 k-mesh. The periodic cell is neutral, with one guest, and the sheet free-standing, with no substrate, metal film or field. Energies are static, with no zero-point or thermal terms, and with collinear spin and no spin–orbit coupling.", "search": "The learned potential PET-MAD-S 1.6 proposed the structures: it dropped the atom on up to ten spots of each face (or of one, where they're alike) and put it at 16 random places in the sheet, all within 3.2 Å of the defect's middle, and relaxed 14 ways through, of which 3 had their minima relaxed in DFT. The minima and tops given here were then relaxed in r²SCAN+rVV10, with every atom free and the cell fixed, the tops by a climbing elastic band. The atom was also dropped into the widest channel in r²SCAN+rVV10 itself. The path is the lowest over all those hops, which may be joined through copies by symmetry. Hops that looked far lower than the highest weren't climbed. No path was tried on which the atom stays behind in place of one of the sheet's, so a lower route may exist. The landings and the path were chosen on the coarser k-mesh. In choosing the deepest minimum, two more within 0.15 eV of the lowest were also compared on the finer one.", "lab_check": "The barriers are unchecked, as we found no measured one for a metal's passage through a known opening. Against related measurements, mostly on supported sheets or bulk crystals, r²SCAN+rVV10 missed two of our marks. Taking a top under the free atom's energy plus 0.3 eV as passable, it gave 4 of 5 reported outcomes (3 of them inferred with DFT's help), but not the only one that was blocked, Au at bilayer silica. For K on graphene it gave a binding 46% (0.46 eV) stronger, and a height just over 7% lower, than those on graphite, against marks of 25% and 7%. It met our marks on 6 bond lengths in graphene's holes (1.2% off on average; 4 are EXAFS fits of N-doped carbon powders) and on adatoms' sites and magnetism (5 of 6 right, but not Co's site).", "known_errors": "The search can miss a lower path or minimum. A second one, with other random starts and twice the effort, moved 5 of 58 random cases' barriers by over 0.1 eV: one down by 0.4 eV (53%), and four up by 8 to 14%. Another learned potential led DFT to a barrier over 0.1 eV lower in 2 of 27 (by 4 to 5%), and to such a deeper minimum in 1 of 28 (by 7% of its binding). Cells about twice as large moved 10 barriers by 0.05 eV on average (1.5% of their mean, but 45% of the smallest), and their binding energies by up to 7%, though the cases that depend most on the k-mesh weren't among them. In 4 cases VASP, on the same structures, differed by up to 0.02 eV in the barrier (at most 8%) and up to 0.13 eV in the binding energy (29% of that one).", "definitions": "A minimum counts if the guest has pulled none of the sheet's atoms from its place and lies within 4.0 Å of the defect's axis, or else only where no other was found. A landing is the lowest such one that an atom dropped from that side relaxed into, which can lie within the sheet, or at which the proposed paths stopped at over 1.9 Å from the middle on that side, if the way from there has the same top. A barrier is the path's top over that landing, so it leaves out the energy to get away again afterwards. The binding energy is the free atom's and the empty sheet's, less that of the deepest minimum that counts, which needn't lie on the path. A height is over the sheet's middle plane, as that lies about the atom. The solid metal is bcc Mo.", "empty_sheet": {"cell": "Ti16S30", "unstrained_lattice_constant_A": 3.411, "faces_are_alike": true, "widest_straight_channel_radius_to_the_nuclei_A": 2.22, "cell_moment_muB": {"r²SCAN+rVV10": 4.0, "HSE06+rVV10": 4.0, "rev-vdW-DF2": 3.29, "RPBE": 3.78}, "work_function_of_the_upper_face_eV": 5.61, "about": "This is the lowest form that was found from starts near the plain cut. One whose atoms have hopped to other sites could be lower.", "largest_move_as_the_opening_relaxed_A": 0.51}, "free_atom_moment_muB": {"r²SCAN+rVV10": 6.0, "HSE06+rVV10": 6.0, "rev-vdW-DF2": 6.0, "RPBE": 6.0}, "outcome": "A trap lies on the path, out of which the atom has to climb about 1.7 eV in r²SCAN+rVV10, more than the barrier from above. In r²SCAN+rVV10 the cell's moment is 2 μB at the upper landing and 4 at the top, so the barrier assumes that the spin changes freely on the way.", "energies": {"barrier_from_above_eV": {"r²SCAN+rVV10": 1.13, "HSE06+rVV10": 0.84, "rev-vdW-DF2": 1.25, "RPBE": 1.33}, "binding_energy_eV": {"r²SCAN+rVV10": 4.02, "HSE06+rVV10": 3.86, "rev-vdW-DF2": 4.99, "RPBE": 4.02}, "top_over_the_free_atom_eV": {"r²SCAN+rVV10": -2.64, "HSE06+rVV10": -2.79, "rev-vdW-DF2": -3.42, "RPBE": -2.29}, "top_over_the_deepest_minimum_eV": {"r²SCAN+rVV10": 1.39, "HSE06+rVV10": 1.07, "rev-vdW-DF2": 1.58, "RPBE": 1.73}, "deepest_minimum_over_the_solid_metal_eV": {"r²SCAN+rVV10": 1.97}, "top_over_the_solid_metal_eV": {"r²SCAN+rVV10": 3.35}, "deepest_minimum_over_an_adatom_on_the_perfect_sheet_eV": {"r²SCAN+rVV10": 0.01, "HSE06+rVV10": 0.01, "rev-vdW-DF2": 0.01, "RPBE": -0.04}, "top_over_an_adatom_on_the_perfect_sheet_eV": {"r²SCAN+rVV10": 1.39, "HSE06+rVV10": 1.08, "rev-vdW-DF2": 1.59, "RPBE": 1.68}}, "agreement": {"barrier_from_above": "The 4 functionals span 0.49 eV (43% of r²SCAN+rVV10's value), and agree on the sign.", "binding_energy": "The 4 functionals span 1.13 eV (28% of r²SCAN+rVV10's value), and agree on the sign.", "top_over_the_free_atom": "The 4 functionals span 1.13 eV (43% of r²SCAN+rVV10's value), and agree on the sign."}, "landing_from_above": {"height_A": 1.85, "nearest_neighbours_A": {"S": [2.34, 2.39, 2.48], "Ti": [2.55, 2.62, 3.22]}, "guest_hirshfeld_moment_muB": 1.2, "guest_bader_charge_e": 0.64, "sheet_bonds_opened": ["S–Ti from 2.51 to 4.15 Å"], "sheet_bonds_made": ["S–Ti from 4.40 to 2.49 Å"], "largest_move_of_a_sheet_atom_A": 1.86, "cell_moment_muB": {"r²SCAN+rVV10": 2.0, "HSE06+rVV10": 2.0, "rev-vdW-DF2": 1.54, "RPBE": 1.93}, "work_function_of_the_upper_face_eV": 5.26}, "deepest_minimum": {"height_A": 1.48, "nearest_neighbours_A": {"S": [2.43, 2.45, 2.5, 2.53, 2.68], "Ti": [2.53, 2.58, 3.1]}, "guest_hirshfeld_moment_muB": 0.36, "guest_bader_charge_e": 0.85, "sheet_bonds_opened": ["S–Ti from 2.51 to 3.92 Å", "S–Ti from 2.51 to 3.95 Å"], "sheet_bonds_made": ["S–Ti from 4.40 to 2.45 Å", "S–Ti from 4.40 to 2.54 Å"], "largest_move_of_a_sheet_atom_A": 1.4, "cell_moment_muB": {"r²SCAN+rVV10": 4.0, "HSE06+rVV10": 4.0, "rev-vdW-DF2": 3.87, "RPBE": 3.99}, "work_function_of_the_upper_face_eV": 5.29}, "top_of_the_path": {"height_A": 0.74, "nearest_neighbours_A": {"S": [2.46, 2.48, 2.49], "Ti": [2.51, 2.63, 3.29]}, "guest_hirshfeld_moment_muB": 1.84, "guest_bader_charge_e": 0.61, "largest_move_of_a_sheet_atom_A": 0.68, "cell_moment_muB": {"r²SCAN+rVV10": 4.0, "HSE06+rVV10": 4.0, "rev-vdW-DF2": 3.78, "RPBE": 3.92}, "work_function_of_the_upper_face_eV": 5.56, "energy_of_bending_the_sheet_alone_eV": 0.93}, "lower_minimum_with_an_atom_of_the_sheet_out_of_its_place": {"under_the_deepest_that_counts_eV": 0.36, "height_A": 1.17, "from_the_axis_A": 2.44, "nearest_neighbours_A": {"S": [2.36, 2.39, 2.48, 2.5, 2.68], "Ti": [2.51, 2.79, 2.88]}, "sheet_bonds_opened": ["S–Ti from 2.35 to 3.87 Å", "S–Ti from 2.51 to 4.83 Å", "S–Ti from 2.43 to 3.67 Å"], "sheet_bonds_made": ["S–Ti from 4.40 to 2.41 Å"]}, "path": {"about": "From above to below, in r²SCAN+rVV10, without the finer mesh. Energies count from the landing from above, and the images' include the smearing's entropy.", "steps": [{"minimum_eV": 0.0, "height_A": 1.85, "nearest_neighbours_A": {"S": [2.34, 2.39, 2.48], "Ti": [2.55, 2.62, 3.22]}}, {"hop": "climbed", "top_eV": 0.28, "images_height_A": [1.85, 1.58, 1.45, 1.49, 1.48], "images_eV": [0.0, 0.21, 0.28, -0.11, -0.27], "images_cell_moment_muB": [2.0, 2.0, 2.0, 4.0, 4.0]}, {"minimum_eV": -0.27, "height_A": 1.48, "nearest_neighbours_A": {"S": [2.43, 2.45, 2.5, 2.53, 2.68], "Ti": [2.53, 2.58, 3.1]}}, {"hop": "a copy of another by symmetry", "top_eV": 0.97, "images_height_A": [1.48, 0.94, 0.75, 0.89, 1.17, 1.13, 1.19, 1.36, 1.16], "images_eV": [-0.26, 0.15, -0.05, 0.05, 0.32, 0.73, 0.98, -0.03, -0.62], "images_cell_moment_muB": [4.0, 4.0, 4.0, 4.0, 2.0, 4.0, 2.0, 2.0, 2.0], "its_dips_relaxed": [{"minimum_eV": -0.18, "height_A": 0.81, "nearest_neighbours_A": {"S": [2.37, 2.42, 2.43, 2.44, 2.65], "Ti": [2.52, 2.61, 2.94]}}]}, {"minimum_eV": -0.62, "height_A": 1.16, "nearest_neighbours_A": {"S": [2.35, 2.39, 2.45, 2.49, 2.73], "Ti": [2.51, 2.84, 2.88]}}, {"hop": "a copy of another by symmetry", "top_eV": 0.3, "images_height_A": [1.16, 1.18, 1.21, 1.22, 1.19, 1.05, 1.08], "images_eV": [-0.62, -0.57, -0.52, -0.36, -0.1, 0.31, 0.02], "images_cell_moment_muB": [2.0, 2.0, 2.0, 2.0, 2.0, 2.0, 2.0]}, {"minimum_eV": 0.01, "height_A": 1.08, "nearest_neighbours_A": {"S": [2.32, 2.48, 2.51, 2.59], "Ti": [2.54, 2.62, 3.07]}}, {"hop": "a copy of another by symmetry", "top_eV": 1.12, "images_height_A": [1.08, 1.28, 1.37, 1.18, 0.74, 0.24, 0.01], "images_eV": [0.02, 0.26, 0.52, 0.86, 1.13, 0.81, 0.76], "images_cell_moment_muB": [2.0, 2.0, 4.0, 4.0, 4.0, 6.0, 6.0]}, {"minimum_eV": 0.75, "height_A": -0.01, "nearest_neighbours_A": {"S": [2.54, 2.54, 2.54, 2.54], "Ti": [2.6, 2.6, 3.27, 3.28]}}, {"hop": "climbed", "top_eV": 1.12, "images_height_A": [-0.01, -0.24, -0.74, -1.18, -1.37, -1.28, -1.08], "images_eV": [0.76, 0.81, 1.13, 0.86, 0.52, 0.26, 0.02], "images_cell_moment_muB": [6.0, 6.0, 4.0, 4.0, 4.0, 2.0, 2.0]}, {"minimum_eV": 0.01, "height_A": -1.08, "nearest_neighbours_A": {"S": [2.32, 2.48, 2.51, 2.59], "Ti": [2.54, 2.62, 3.07]}}, {"hop": "climbed", "top_eV": 0.3, "images_height_A": [-1.08, -1.05, -1.19, -1.22, -1.21, -1.18, -1.16], "images_eV": [0.02, 0.31, -0.1, -0.36, -0.52, -0.57, -0.62], "images_cell_moment_muB": [2.0, 2.0, 2.0, 2.0, 2.0, 2.0, 2.0]}, {"minimum_eV": -0.62, "height_A": -1.16, "nearest_neighbours_A": {"S": [2.35, 2.39, 2.45, 2.49, 2.73], "Ti": [2.51, 2.84, 2.88]}}, {"hop": "climbed", "top_eV": 0.97, "images_height_A": [-1.16, -1.36, -1.19, -1.13, -1.17, -0.89, -0.75, -0.94, -1.48], "images_eV": [-0.62, -0.03, 0.98, 0.73, 0.32, 0.05, -0.05, 0.15, -0.26], "images_cell_moment_muB": [2.0, 2.0, 2.0, 4.0, 2.0, 4.0, 4.0, 4.0, 4.0], "its_dips_relaxed": [{"minimum_eV": -0.18, "height_A": -0.81, "nearest_neighbours_A": {"S": [2.37, 2.42, 2.43, 2.44, 2.65], "Ti": [2.52, 2.61, 2.94]}}]}, {"minimum_eV": -0.27, "height_A": -1.48, "nearest_neighbours_A": {"S": [2.43, 2.45, 2.5, 2.53, 2.68], "Ti": [2.53, 2.58, 3.1]}}, {"hop": "a copy of another by symmetry", "top_eV": 0.28, "images_height_A": [-1.48, -1.49, -1.45, -1.58, -1.85], "images_eV": [-0.27, -0.11, 0.28, 0.21, 0.0], "images_cell_moment_muB": [4.0, 4.0, 2.0, 2.0, 2.0]}, {"minimum_eV": 0.0, "height_A": -1.85, "nearest_neighbours_A": {"S": [2.34, 2.39, 2.48], "Ti": [2.55, 2.62, 3.22]}}], "crosses_this_far_from_the_axis_A": 0.0, "higher_paths_tops_eV": [1.2, 1.2, 1.2]}, "structures": {"about": "Cartesian positions in Å, from r²SCAN+rVV10, of the guest and of 24 of the sheet's atoms about its way.", "cell": [[13.645, 0.0, 0.0], [-6.822, 11.817, 0.0], [0.0, 0.0, 17.0]], "empty": ["Ti -1.10 1.92 0.00", "Ti -2.64 4.57 0.00", "S -0.89 3.58 1.48", "S -2.65 2.56 -1.48", "Ti 2.64 -4.57 0.00", "Ti 1.10 -1.92 0.00", "S 2.65 -2.56 1.48", "S 0.89 -3.58 -1.48", "Ti 2.85 1.65 -0.14", "S 4.23 0.52 1.38", "S 2.38 -0.47 -1.25", "Ti 0.89 4.48 -0.01", "S 2.57 3.41 1.38", "S 0.79 2.30 -1.25", "Ti 4.32 -1.47 -0.01", "S 4.38 2.52 -1.50", "S -4.38 -2.52 1.50", "Ti -4.32 1.47 0.01", "S -2.38 0.47 1.25", "S -4.23 -0.52 -1.38", "Ti -0.89 -4.48 0.01", "Ti -2.85 -1.65 0.14", "S -0.79 -2.30 1.25", "S -2.57 -3.41 -1.38"], "landing_from_above": ["Mo 0.70 1.73 1.42", "Ti -0.65 2.11 -0.70", "Ti -2.65 4.46 -0.09", "S -0.86 3.46 1.28", "S -2.77 2.52 -1.58", "Ti 2.60 -4.54 0.11", "Ti 0.88 -1.81 0.21", "S 2.56 -2.48 1.56", "S 0.76 -3.51 -1.24", "Ti 2.53 1.59 -0.45", "S 3.99 0.55 1.30", "S 2.28 -0.59 -1.31", "Ti 0.90 4.53 -0.15", "S 2.46 3.34 1.34", "S 1.10 2.77 -2.00", "Ti 4.27 -1.49 0.00", "S 4.37 2.59 -1.52", "S -4.35 -2.49 1.64", "Ti -4.56 1.67 -0.17", "S -0.78 0.03 0.39", "S -4.02 -0.49 -1.04", "Ti -0.91 -4.60 0.31", "Ti -2.61 -1.80 0.37", "S -0.83 -2.64 1.73", "S -2.52 -3.43 -1.17"], "deepest_minimum": ["Mo 1.12 1.31 1.03", "Ti -0.55 1.74 -0.87", "Ti -2.63 4.41 -0.15", "S -0.57 3.15 1.00", "S -2.70 2.44 -1.58", "Ti 2.59 -4.48 0.27", "Ti 0.70 -1.74 0.66", "S 2.61 -2.46 1.72", "S 0.81 -3.33 -1.01", "Ti 2.55 1.94 -0.96", "S 3.69 0.55 0.93", "S 1.17 0.00 -1.03", "Ti 0.88 4.69 -0.41", "S 2.47 3.33 0.97", "S 0.89 2.96 -2.28", "Ti 4.45 -1.67 0.29", "S 4.57 2.66 -1.81", "S -4.36 -2.57 1.74", "Ti -4.53 1.61 -0.13", "S -1.07 0.05 0.97", "S -4.00 -0.54 -0.99", "Ti -0.85 -4.57 0.34", "Ti -2.60 -1.80 0.51", "S -0.92 -2.82 1.97", "S -2.44 -3.37 -1.11"], "top_of_the_path": ["Mo 0.06 0.09 0.76", "Ti -1.09 1.95 -0.48", "Ti -2.62 4.54 -0.12", "S -0.85 3.43 1.25", "S -2.84 2.61 -1.74", "Ti 2.71 -4.66 0.02", "Ti 1.15 -2.26 0.34", "S 2.82 -2.75 1.75", "S 0.91 -3.61 -1.43", "Ti 2.80 1.74 -0.02", "S 4.23 0.56 1.48", "S 1.96 -0.42 -0.72", "Ti 0.89 4.53 -0.10", "S 2.53 3.49 1.43", "S 0.96 2.45 -1.44", "Ti 4.37 -1.55 0.26", "S 4.36 2.49 -1.43", "S -4.34 -2.49 1.47", "Ti -4.29 1.50 -0.12", "S -2.36 0.59 1.08", "S -4.28 -0.51 -1.45", "Ti -0.90 -4.61 -0.10", "Ti -2.86 -1.59 0.07", "S -0.86 -2.11 1.44", "S -2.51 -3.36 -1.40"]}, "run_times": ["relaxation with r²SCAN+rVV10 in our DFT code (3 atoms): 6 s on 8 vCPUs (AMD EPYC).", "starting structures, relaxed by the learned potential PET-MAD-S 1.6 (46 atoms): 52 s on 4 vCPUs (AMD EPYC).", "r²SCAN+rVV10 relaxations in our DFT code, with searches for lower electronic states, 44 runs (46 to 47 atoms): 158 to 1,390 s each on 16 vCPUs (AMD EPYC, Intel Xeon).", "a search for resting places and paths, by the learned potential PET-MAD-S 1.6 (47 atoms): 1,746 s on 8 vCPUs (AMD EPYC).", "r²SCAN+rVV10 climbing elastic band in our DFT code, with a search for lower electronic states at its top, 20 runs (47 atoms): 965 to 4,116 s each on 16 vCPUs (AMD EPYC).", "single points in our DFT code, with searches for lower electronic states, by r²SCAN+rVV10, rev-vdW-DF2, RPBE, 7 runs (1 to 47 atoms): 29 to 1,660 s each on 16 vCPUs (AMD EPYC, Intel Xeon 6975P-C).", "HSE06+rVV10 single point in our DFT code, started from r²SCAN+rVV10's, with searches for lower electronic states, 5 runs (1 to 47 atoms): 16 to 92 s each on one H200.", "single points in our DFT code, with searches for lower electronic states, by r²SCAN+rVV10 (46 atoms): 284 s on 16 vCPUs (AMD EPYC).", "r²SCAN+rVV10 relaxation of the solid metal in our DFT code (1 atoms): 9 s on 8 vCPUs (AMD EPYC)."]}